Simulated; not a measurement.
{"formula": "TiSn2", "space_group": "Fddd", "property": "optical response and colour of a metal", "method": {"name": "r²SCAN", "program": "dft", "known_error": "In our tests on 21 metals, its reflectance near 633 nm missed the measured one by 4 percentage points in the median, but by 19 to 28 in copper, TiN and AuAl₂, and in an earlier test by 38 in VN."}, "notes": ["The spectrum is that of independent particles, without local fields or spin–orbit coupling. The free electrons' damping isn't calculated, but taken as 0.1 eV. The transitions between bands are smeared by 0.1 eV, and their lifetimes, which would smooth peaks and dips, are left out.", "A reflectance is a flat surface's at normal incidence, and the colour is that of its mirror reflection in daylight. They and ε are means over polarisations. The film is free-standing and has that mean ε, and the sunlight is AM1.5G. The sphere is far smaller than the wavelength, and a value for a range is a mean over photon energy. The dip is the lowest clear local minimum from 390 to 750 nm, and its place is only rough.", "The lowest plasmon is taken as the first energy at which ε₁ rises through zero with an ε₂ under 2, or under 5 if that zero is sharp. The strongest peak of energy loss can lie far higher. Over 8 eV ε₁ often grazes zero, so the plasmon can be many eV wide, and another zero could have counted. Its energy hasn't been tested against measurement.", "The remaining notes are on the crystal's structure and ground state.", "r²SCAN puts grey tin, the reference for Sn, about 0.1 eV per atom too far below white tin, the metal (against the real difference in Mehl et al., arXiv:2010.07168). So a metal's formation energy can be about 0.1 eV too high for each Sn atom, as our fit to measured intermetallics also finds, with a wide scatter. That changes its energy above the hull only where elemental Sn is a competing phase."], "caution": "The crystal's structure or ground state is in some doubt; see the notes after the results.", "structure": {"origin_choice": 2, "cell": {"a": 5.68, "b": 9.809, "c": 19.318}, "sites": [["Ti", "16g", 0.125, 0.125, 0.2531], ["Sn", "16f", 0.125, 0.2924, 0.125], ["Sn", "16g", 0.125, 0.125, 0.5313]], "relaxed_in": "r²SCAN", "starting_structure": "a calculated one from the Alexandria database"}, "values": {"unscreened_plasma_energy_of_free_electrons_eV": 3.4, "least_unscreened_plasma_energy_over_polarisations_eV": 2.69, "polarisation_of_plasmon_and_onset": "along a", "lowest_plasmon_eV": 14.96, "interband_onset_eV": null, "reflectance_percent": {"450 nm": 48, "550 nm": 52, "633 nm": 53, "650 nm": 54}, "permittivity_at_633_nm": {"ε1": 0.61, "ε2": 20}, "dip_in_reflectance": {"wavelength_nm": 410, "reflectance_percent": 48}, "interband_ε2": {"0.5 eV": 67, "0.75 eV": 48, "1 eV": 39, "1.25 eV": 33, "1.5 eV": 27, "2 eV": 20, "3 eV": 16, "5 eV": 11}, "colour_CIELAB": {"L*": 77, "a*": 0, "b*": 4, "C*": 4}, "sunlight_absorbed_by_an_opaque_piece_percent": 42, "daylight_through_a_10_nm_film_percent": 23, "width_of_hyperbolic_range_eV": 0.0, "absorption_of_a_small_sphere_in_water_um2_per_um3": {"400 to 700 nm": 14, "700 to 1350 nm": 5.0}, "mean_interband_ε2_from_800_to_2500_nm": 41}, "ground_state": {"method": "r²SCAN", "program": "dft", "energy_above_hull_meV_per_atom": 42, "magnetic_order": "none"}, "notes_on_the_results": {"notes": ["The free electrons' plasma energy is 3.40 eV (3.7 along a, 3.7 along b and 2.7 along c). The plasmon is given for light polarised along a, where the crystal conducts best. That polarisation's ε₁ first rises through zero at 1.88 eV, but with an ε₂ of 17 that is too damped to count as a plasmon. The lowest zero that is sharp, or has little loss, is the plasmon at 14.96 eV.", "For light polarised along a, the ε₂ of the transitions between bands is already over 1 at 0.3 eV, the lowest energy that is looked at, so no onset is given. A clear window, in which it stays under 1 just above the plasmon, is looked for only where the plasmon lies under 5 eV.", "At 633 nm, by axis, ε is 0.99 + 17i along a, −2.4 + 21i along b and 3.2 + 22i along c. Depending on the polarisation, it reflects 50% along a, 57% along b and 53% along c, a contrast of 6 points by the unrounded values.", "The absorption of a small sphere of it in water has no strong, clear peak between 0.5 and 5 eV, but rises to 41 μm² per μm³ by 5 eV. The sphere's plasmon needs ε₁ near −3.5 and a small ε₂.", "From 0.89 eV to 2.75 eV, ε₁ is negative for one polarisation and positive for another, and that is the widest of several such stretches. But to count as hyperbolic it has to be larger in size than ε₂ in both, and no such range is 0.05 eV wide. Within that stretch it comes nearest at 1.04 eV, where ε is −17 + 35i along a, −3.3 + 47i along b and 6.8 + 34i along c.", "The remaining notes are on the crystal's structure and ground state.", "Only estimates put some other structures of this formula higher, so one may still be lower. They rest partly on a stored DFT result in the DFT code's r²SCAN+rVV10, shifted by a fit to the scale of the DFT code's r²SCAN, and partly on structures that a learned potential relaxed, and DFT didn't."]}, "run_times": {"this_property": ["r²SCAN single point with independent-particle optics (12 atoms, 256 k-points, 179 bands, k·p interpolation between the k-points): 2.5 min on 4 vCPUs (AMD EPYC)."]}}